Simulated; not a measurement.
{"formula": "Rh2ZrIn", "space_group": "I4/mmm", "property": "orbital make-up of the electronic states", "method": {"name": "r²SCAN, with Löwdin's projections of the states", "program": "our DFT code", "known_error": "In our tests on 61 crystals, our DFT code and VASP agreed within 0.05 eV on a centre and 1 point on a share nine times in ten, but another choice of orbitals often changes a share by 10 to 60% of itself, and typically moves a centre by 0.1 eV, or by 0.3 for an early metal's d and 0.7 for a metal's p."}, "notes": ["Our DFT code projects the states on free atoms' orbitals, made orthogonal by Löwdin's method, and our own script averages over energy, so counts and shares are approximate.", "A shell's centre is the mean energy of the middle 80% of its filled states, over all its element's atoms, and its marks are the means around their 10% and 90% points. Its count includes its share of the bonds, so a formally empty shell has one too.", "Energies are from the Fermi level, and states are counted down to −12 eV, or −17 for Zr 4d, In 5s and In 5p. A shell may have gaps between its marks, so its centre is a mean and needn't be a level. Weight in a distant band can pull a mark far out, and the centre too.", "Densities of states are of both spins, and are converged to about 5%, except beside narrow peaks and in dips. Those at the Fermi level are averaged over about 0.1 eV, so beside a steep edge they take in its tail.", "The rest of the states lies in shells that aren't named, such as most elements' outer s, or in no orbital, as between the atoms. Most metals' empty p shells aren't projected on, so their neighbours' counts and shares take in part of that weight.", "These states are calculated without spin–orbit coupling, which would split In 5p."], "structure": {"cell": {"a": 4.37, "c": 7.066}, "sites": [["Rh", "4d", 0, 0.5, 0.25], ["Zr", "2a", 0, 0, 0], ["In", "2b", 0, 0, 0.5]], "relaxed_in": "r²SCAN", "starting_structure": "a calculated one from the Open Quantum Materials Database"}, "values": {"filled_shells": {"Rh 4d": {"electrons_per_atom": 8.4, "centre_eV": -2.84, "lower_mark_eV": -4.4, "upper_mark_eV": -1.5}, "Zr 4d": {"electrons_per_atom": 2.9, "centre_eV": -3.06, "lower_mark_eV": -5.6, "upper_mark_eV": -0.9}, "In 5s": {"electrons_per_atom": 1.1, "centre_eV": -6.73, "lower_mark_eV": -8.1, "upper_mark_eV": -1.9}, "In 5p": {"electrons_per_atom": 2.2, "centre_eV": -3.48, "lower_mark_eV": -5.3, "upper_mark_eV": -0.8}}, "states_at_the_fermi_level_per_eV_per_atom": 0.3, "mean_states_per_eV_per_atom_in_ranges_from_the_fermi_level": {"−1.5 to 0 eV": 0.45, "−0.3 to 0 eV": 0.28, "0 to 0.3 eV": 0.37, "0 to 1.5 eV": 0.57}, "shares_at_the_fermi_level_percent": {"Rh 4d": 43, "Zr 4d": 29, "In 5p": 20, "In 5s": 1, "the rest": 7}, "states_at_the_fermi_level_per_eV_per_atom_of_its_element": {"Rh 4d": 0.25, "Zr 4d": 0.35, "In 5s": 0.014, "In 5p": 0.23}}, "ground_state": {"method": "r²SCAN", "program": "our DFT code", "energy_above_hull_meV_per_atom": 0, "magnetic_order": "none"}, "notes_on_the_results": {"notes": ["Within 1.5 eV of the Fermi level the density of states, per eV and atom and averaged over about 0.1 eV, is highest (1.14) at +0.75 eV. It stays above half of that from +0.38 to +1.08 eV. Within 1.5 eV of the Fermi level it is lowest (0.28) at −0.30 eV."]}, "run_times": {"this_property": ["Our DFT code, r²SCAN single point with density of states (4 atoms, 10×10×10 k-mesh, 19×19×19 k-mesh for the density of states): 36 s on 4 vCPUs (AMD EPYC)."]}}